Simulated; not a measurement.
{"material": "amorphous Ge₁₄Te₈₆", "family": "selector and phase-change alloys", "design": {"base": "Te", "second": "Ge", "second_percent": 14, "third": null, "third_percent": 0, "fourth": null, "fourth_percent": 0}, "nominal_atomic_percent": {"Ge": 14.0, "Te": 86.0}, "method": "One cell of this glass, which learned potentials quenched from the melt and DFT then relaxed. One cell's values scatter about the glass's. The melts were cooled under a load, which was chosen to bring six trial glasses near their measured densities. So fast a quench leaves more disorder than a real glass has, and the composition may really crystallise or unmix. The cells were relaxed in r²SCAN+rVV10 at one k-point, without spin, first by VASP and then more tightly by our DFT code, which moved this cell's atoms by up to 0.83 Å. The density, the neighbours, the spectrum and HSE06's levels are our DFT code's, of the cells as it left them. The moduli, the formation energy and any dielectric constant are VASP's, of the cells as VASP had left them. A cell counts as relaxed if no force is over 0.15 eV/Å. A learned potential proposes how the ions follow a strain or a field, and directions in which it slides are pinned. That can leave one cell's modulus a fifth too high. The moduli are Voigt's averages, an upper bound. Neighbours are counted within 0.4 Å of the sum of their covalent radii but not across four-membered rings, and their means are over the atoms. The mean bond length averages each kind of bond's median. The formation energy is from the elements' crystals and molecules, whose runs had their own cutoff and k-meshes, with no correction. The electrons' responses are plain r²SCAN's. The spectrum is our DFT code's, of independent electrons on a 2×2×2 mesh, with the empty bands raised by HSE06's shift. Tauc's line is fitted where α is 100,000 to 400,000 per cm. The index is at 1550 nm, from that spectrum alone. The index leaves out the defects' absorption, below the Tauc gap or under 0.25 eV in r²SCAN. A nearly gapless cell's index can be a fifth from the others'.", "check_against_measurements": {"summary": "Against measurements on chalcogenide films and glasses, this method's mean error, and its root-mean-square error in a change, were: density 3% low and 4% (32 cases, and 1 with no value); Young's modulus 14% low and 20% (32 cases); index 7% high and 11% (18 cases); dielectric constant κ 4% high and 24% (8 cases, and 2 with no value); Tauc gap 22% low and 29% (27 cases). Over amorphous materials of all sorts, they were 1% high and 2% for 50 bond lengths, and 1% high and 13% for 53 coordination numbers. Between like materials the Tauc gap did no better than predicting no change. There were too few cases to judge dielectric constant κ. No formation energy or thermal conductivity was compared. The check didn't have our DFT code's relaxation, spectra and levels, so the errors with those are untested.", "properties": {"density": {"bar": "met", "least_change_taken_as_resolved": "10%"}, "Young's modulus": {"bar": "missed, with an error in a change of 20%, against a bar of 13% and 44% for predicting no change", "least_change_taken_as_resolved": "22%"}, "refractive index": {"bar": "missed, with an error in a change of 11%, against a bar of 3.5% and 22% for predicting no change", "least_change_taken_as_resolved": "13%"}, "mean bond length": {"bar": "missed, with an error in a change of 2.7% among films, against a bar of 2% and 22% for predicting no change", "least_change_taken_as_resolved": "4%"}, "mean coordination number": {"bar": "missed, with an error in a change of 13% (15% among films), against a bar of 10% and 69% for predicting no change", "least_change_taken_as_resolved": "17%"}}, "failed": {"Tauc gap, between like materials": "an error in a change of 29%, against a bar of 9% and 24% for predicting no change"}}, "atoms_in_the_cell": {"Ge": 14, "Te": 86}, "density_g_per_cm3": 5.534, "youngs_modulus_gpa": null, "mean_coordination": 2.38, "mean_bond_length_angstrom": 2.742, "formation_energy_ev_per_atom": 0.1, "refractive_index": null, "tauc_gap_ev": 0.67, "bulk_modulus_gpa": null, "shear_modulus_gpa": null, "hse06_gap_between_levels_at_gamma_ev": null, "failures": ["It gave no response to a field. The electrons didn't reach self-consistency."], "structure_from_the_learned_potential": {"cubic_cell_side_angstrom": 15.182, "positions_angstrom": {"Ge": [[13.445, 5.516, 4.504], [12.764, 4.615, 14.383], [3.345, 8.423, 2.969], [1.594, 5.829, 6.523], [4.94, 10.945, 5.804], [3.411, 13.834, 3.123], [10.641, 14.29, 3.971], [6.062, 9.38, 12.994], [11.728, 2.195, 5.788], [14.055, 14.427, 14.53], [4.931, 11.718, 9.92], [10.898, 9.071, 10.55], [5.712, 5.421, 1.269], [11.022, 1.433, 13.654]], "Te": [[6.122, 12.659, 12.115], [14.291, 2.803, 0.246], [3.501, 12.838, 13.222], [2.356, 4.358, 4.52], [13.426, 9.078, 11.293], [6.933, 11.743, 3.311], [7.523, 5.959, 3.077], [2.376, 9.987, 6.395], [0.708, 11.054, 8.601], [7.705, 2.936, 5.425], [10.973, 3.93, 7.563], [11.812, 9.413, 7.172], [10.852, 6.101, 4.963], [5.237, 0.391, 8.643], [5.475, 13.784, 1.375], [5.239, 3.794, 10.935], [0.57, 8.588, 2.873], [6.617, 9.009, 0.418], [0.64, 3.068, 11.89], [1.632, 12.206, 2.111], [8.218, 1.011, 10.944], [7.39, 0.532, 1.979], [14.901, 5.991, 2.333], [14.607, 6.416, 13.716], [0.055, 14.72, 6.43], [8.44, 1.033, 13.708], [5.934, 0.592, 5.532], [13.934, 2.915, 4.6], [10.639, 7.335, 8.667], [8.339, 11.231, 0.772], [14.256, 12.063, 6.628], [3.338, 10.062, 13.318], [10.519, 11.289, 9.199], [11.377, 3.691, 12.327], [12.337, 14.723, 12.475], [5.421, 4.586, 6.826], [9.246, 12.659, 11.487], [13.899, 5.666, 10.977], [0.412, 0.167, 9.108], [8.613, 5.949, 11.059], [15.173, 9.857, 0.218], [3.352, 9.707, 10.474], [9.367, 8.379, 12.533], [3.534, 6.771, 0.844], [4.873, 3.092, 2.152], [11.9, 14.986, 6.884], [6.95, 3.234, 8.807], [8.434, 10.101, 5.105], [3.769, 13.424, 5.693], [2.097, 0.888, 3.016], [6.122, 7.774, 4.781], [13.689, 11.823, 10.894], [10.12, 8.086, 3.034], [11.933, 1.517, 0.92], [12.608, 12.815, 0.991], [1.71, 4.617, 14.023], [14.438, 6.964, 6.457], [9.045, 4.015, 0.853], [7.486, 6.695, 6.939], [10.747, 11.707, 5.215], [9.725, 14.122, 1.347], [0.016, 12.228, 13.245], [13.421, 1.697, 9.983], [10.327, 11.13, 13.51], [5.267, 0.99, 11.526], [12.081, 10.028, 2.935], [13.341, 14.118, 3.312], [6.122, 6.899, 10.285], [6.5, 10.963, 8.033], [3.319, 13.574, 9.066], [3.358, 7.605, 7.377], [11.078, 5.934, 0.71], [12.598, 8.939, 0.248], [7.072, 5.137, 14.248], [4.119, 2.432, 14.744], [9.289, 14.969, 7.871], [3.188, 2.443, 6.379], [13.749, 3.989, 8.32], [2.195, 0.755, 12.145], [9.922, 1.961, 3.93], [4.858, 6.89, 12.824], [8.018, 13.857, 5.634], [1.817, 4.398, 8.717], [3.818, 10.552, 1.311], [2.017, 0.623, 0.223], [0.981, 6.87, 9.869]]}}, "structure_relaxed_by_dft": {"cubic_cell_side_angstrom": 15.323, "positions_angstrom": {"Ge": [[13.535, 5.564, 4.41], [12.807, 4.704, 14.451], [3.459, 8.232, 2.76], [1.587, 5.858, 6.63], [5.162, 10.993, 5.711], [3.465, 13.835, 3.26], [10.635, 14.402, 4.282], [6.178, 9.543, 12.966], [11.778, 2.299, 5.748], [14.481, 14.107, 14.73], [4.981, 11.936, 9.909], [10.852, 9.329, 10.641], [5.759, 5.329, 1.141], [11.366, 1.295, 13.953]], "Te": [[6.12, 12.881, 12.161], [14.479, 2.989, 0.189], [3.669, 13.029, 13.434], [2.377, 4.362, 4.654], [13.535, 9.307, 10.818], [7.295, 11.64, 3.857], [7.339, 6.104, 3.092], [2.509, 10.219, 6.632], [0.52, 11.443, 8.283], [7.74, 2.955, 5.443], [11.116, 4.13, 7.472], [12.507, 9.89, 7.751], [10.93, 6.223, 4.937], [5.297, 0.514, 8.832], [5.64, 13.282, 1.793], [5.361, 3.955, 11.042], [0.723, 8.5, 3.064], [6.921, 9.06, 0.171], [0.509, 2.997, 11.973], [1.746, 12.137, 2.295], [8.308, 1.219, 11.402], [7.158, 0.318, 2.017], [15.131, 5.994, 2.328], [14.197, 6.703, 13.519], [0.159, 15.134, 6.245], [8.876, 0.484, 14.135], [6.024, 0.58, 5.719], [13.938, 2.963, 4.443], [10.487, 8.001, 8.452], [8.57, 11.296, 0.485], [14.606, 12.445, 6.005], [3.472, 10.205, 13.375], [10.609, 11.844, 9.769], [11.323, 3.571, 12.615], [13.095, 15.102, 12.707], [5.506, 4.601, 6.881], [9.479, 13.194, 11.96], [13.711, 5.771, 10.864], [0.331, 0.188, 8.963], [8.622, 6.275, 10.762], [0.043, 9.893, 0.247], [3.234, 10.09, 10.573], [9.385, 8.314, 12.531], [3.722, 6.86, 0.504], [4.554, 3.121, 1.947], [12.008, 15.25, 6.894], [7.019, 3.35, 8.875], [8.881, 9.852, 5.506], [3.954, 13.465, 5.799], [2.249, 0.712, 2.979], [5.585, 7.577, 4.75], [13.279, 12.012, 11.404], [10.116, 8.202, 2.979], [12.231, 1.616, 1.06], [12.868, 12.977, 1.18], [1.856, 4.523, 14.026], [14.498, 6.877, 6.482], [9.169, 3.965, 0.853], [7.394, 6.843, 6.849], [11.178, 11.379, 5.654], [9.654, 14.401, 1.531], [0.114, 11.968, 13.391], [13.548, 1.76, 9.875], [10.549, 11.327, 13.814], [5.547, 1.202, 11.757], [12.271, 9.953, 2.929], [13.385, 14.407, 3.483], [6.019, 7.039, 10.128], [6.541, 10.907, 8.081], [3.381, 13.889, 9.235], [3.21, 7.717, 7.578], [11.213, 5.835, 0.904], [12.858, 8.826, 0.232], [7.304, 4.957, 14.396], [3.819, 2.596, 14.691], [9.534, 15.31, 8.187], [3.211, 2.482, 6.52], [13.893, 4.029, 8.198], [1.781, 0.57, 12.331], [9.938, 1.794, 3.982], [4.926, 7.133, 12.724], [8.116, 14.017, 6.184], [1.742, 4.415, 8.839], [3.832, 10.529, 1.384], [1.371, 0.228, 15.266], [0.79, 6.888, 9.939]]}}, "structure_as_vasp_had_left_it": {"cubic_cell_side_angstrom": 15.312, "positions_angstrom": {"Ge": [[13.472, 5.535, 4.468], [12.911, 4.714, 14.508], [3.476, 8.431, 2.808], [1.55, 5.847, 6.609], [4.875, 10.912, 5.745], [3.486, 13.88, 3.216], [10.683, 14.279, 4.106], [6.09, 9.557, 13.041], [11.799, 2.175, 5.755], [14.368, 14.429, 14.862], [4.942, 11.841, 9.923], [10.961, 9.326, 10.619], [5.802, 5.52, 1.088], [11.283, 1.403, 13.808]], "Te": [[6.117, 12.793, 12.144], [14.414, 2.908, 0.291], [3.582, 12.96, 13.305], [2.394, 4.402, 4.612], [13.503, 9.176, 11.355], [7.091, 11.793, 3.423], [7.45, 5.99, 3.086], [2.302, 10.111, 6.554], [0.551, 11.296, 8.667], [7.74, 2.874, 5.407], [11.023, 4.01, 7.462], [12.232, 9.616, 7.222], [10.816, 6.035, 5.047], [5.219, 0.413, 8.781], [5.608, 13.567, 1.568], [5.361, 3.936, 10.967], [0.693, 8.521, 3.033], [6.727, 9.158, 0.32], [0.72, 3.089, 12.033], [1.639, 12.33, 2.198], [8.32, 1.094, 11.094], [7.378, 0.425, 1.815], [15.087, 5.993, 2.355], [14.729, 6.496, 13.703], [0.097, 15.03, 6.478], [8.719, 0.822, 13.834], [5.98, 0.548, 5.611], [14.026, 2.947, 4.622], [10.427, 7.802, 8.593], [8.496, 11.378, 0.722], [14.464, 12.348, 6.54], [3.357, 10.153, 13.378], [10.748, 11.741, 9.575], [11.418, 3.744, 12.565], [12.779, 14.914, 12.699], [5.5, 4.501, 6.815], [9.415, 12.965, 11.702], [13.932, 5.667, 11.033], [0.355, 0.339, 9.141], [8.743, 6.282, 10.835], [0.046, 9.994, 0.343], [3.323, 9.878, 10.56], [9.411, 8.602, 12.583], [3.634, 6.915, 0.604], [4.909, 3.242, 2.028], [11.999, 15.136, 6.934], [7.01, 3.226, 8.844], [8.587, 9.847, 5.167], [3.834, 13.462, 5.763], [2.344, 0.892, 3.047], [5.815, 7.641, 4.749], [13.691, 11.933, 11.178], [10.014, 8.077, 3.023], [12.071, 1.611, 0.988], [12.746, 12.924, 1.141], [1.806, 4.644, 14.15], [14.492, 6.953, 6.446], [9.142, 4.066, 0.766], [7.479, 6.679, 6.818], [10.735, 11.487, 5.699], [9.871, 14.26, 1.395], [0.112, 12.232, 13.475], [13.438, 1.752, 10.062], [10.439, 11.27, 13.713], [5.336, 1.122, 11.631], [12.33, 9.663, 3.036], [13.394, 14.278, 3.477], [6.11, 6.948, 10.213], [6.377, 10.821, 8.009], [3.313, 13.747, 9.183], [3.261, 7.682, 7.459], [11.211, 5.935, 0.812], [12.817, 8.962, 0.351], [7.278, 5.194, 14.279], [4.012, 2.524, 14.803], [9.415, 15.092, 8.05], [3.173, 2.461, 6.445], [13.768, 4.026, 8.36], [2.302, 0.825, 12.237], [9.966, 1.707, 3.957], [4.939, 7.06, 12.781], [8.025, 13.929, 5.939], [1.741, 4.447, 8.835], [3.76, 10.681, 1.302], [2.025, 0.624, 0.272], [0.843, 6.949, 9.897]]}}, "notes_on_the_results": {"why_null": "Values of hse06_gap_between_levels_at_gamma_ev and refractive_index that aren't known to be sound are left out. Values of youngs_modulus_gpa, bulk_modulus_gpa and shear_modulus_gpa that aren't known to be sound are left out."}, "run_times": ["melt and quench on a learned NEP in LAMMPS, and an anneal on PET-MAD-S 1.6, 6 runs (100 atoms): 632 to 961 s each on 4 vCPUs (AMD EPYC, Intel Xeon).", "r²SCAN+rVV10 relaxation in our DFT code, 6 runs (100 atoms): 85 to 532 s each on 8 vCPUs (AMD EPYC, Intel Xeon).", "r²SCAN optical spectrum and HSE06 levels in our DFT code, 6 runs (100 atoms): 245 to 611 s each on 16 vCPUs (Intel Xeon)."]}